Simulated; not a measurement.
{"formula": "MgGa2O4", "space_group": "Cm", "property": "elastic stiffness", "method": {"name": "r²SCAN, from the stresses under strains of about 1% with the atoms relaxed, at 0 K", "program": "dft", "known_error": "In our tests of r²SCAN on semiconductors and insulators without moments, the bulk modulus was typically 6% from the measured one (167 crystals), and the shear modulus 4%, mostly too high (57)."}, "notes": ["The constants are the independent ones, in Voigt's notation, with x along a and y in the plane of a and b.", "The first three moduli are a polycrystal's, as Hill's means of Reuss's and Voigt's bounds, and they give the sound speeds and the Debye temperature. The hydrostatic bulk modulus is a single crystal's, in the limit of zero pressure. The minimum conductivity is Cahill's estimate of what vibrations alone would carry in the same solid fully disordered, at high temperature, and isn't the crystal's.", "An elastically stable crystal can still have unstable vibrations.", "The remaining notes are on the crystal's structure and ground state.", "The gap in r²SCAN is typically 20 to 30% too narrow, by our tests."], "caution": "The crystal's structure or ground state is in some doubt; see the notes after the results.", "structure": {"cell": {"a": 10.115, "b": 5.895, "c": 14.3, "beta": 90.08}, "sites": [["Mg", "2a", 0, 0, 0], ["Mg", "2a", 0.0052, 0, 0.6243], ["Mg", "2a", 0.1666, 0, 0.1664], ["Mg", "2a", 0.3327, 0, 0.3331], ["Mg", "2a", 0.5007, 0, 0.4984], ["Mg", "2a", 0.8347, 0, 0.834], ["Ga", "2a", 0.327, 0, 0.7068], ["Ga", "2a", 0.3402, 0, 0.9573], ["Ga", "2a", 0.6604, 0, 0.0444], ["Ga", "2a", 0.6666, 0, 0.6616], ["Ga", "2a", 0.6727, 0, 0.2868], ["Ga", "2a", 0.9932, 0, 0.3778], ["Ga", "4b", 0.0827, 0.247, 0.8342], ["Ga", "4b", 0.2487, 0.2527, 0.4985], ["Ga", "4b", 0.4166, 0.2499, 0.1667], ["O", "2a", 0.0073, 0, 0.7627], ["O", "2a", 0.1644, 0, 0.9129], ["O", "2a", 0.1705, 0, 0.4211], ["O", "2a", 0.3293, 0, 0.5766], ["O", "2a", 0.3379, 0, 0.0889], ["O", "2a", 0.4946, 0, 0.2445], ["O", "2a", 0.5077, 0, 0.7509], ["O", "2a", 0.6618, 0, 0.9103], ["O", "2a", 0.67, 0, 0.4177], ["O", "2a", 0.821, 0, 0.5782], ["O", "2a", 0.8381, 0, 0.0871], ["O", "2a", 0.9954, 0, 0.2445], ["O", "4b", 0.075, 0.2413, 0.0868], ["O", "4b", 0.096, 0.2701, 0.5796], ["O", "4b", 0.2417, 0.2641, 0.7504], ["O", "4b", 0.2584, 0.2408, 0.2448], ["O", "4b", 0.4078, 0.2418, 0.4204], ["O", "4b", 0.4242, 0.2568, 0.9131]], "relaxed_in": "r²SCAN", "starting_structure": "a calculated one from the Alexandria database"}, "values": {"bulk_modulus_GPa": 192, "shear_modulus_GPa": 97.0, "young_modulus_GPa": 249, "poisson_ratio": 0.28, "elastically_stable": true, "elastic_constants_GPa": {"C11": 334, "C12": 128, "C13": 109, "C22": 349, "C23": 109, "C33": 359, "C44": 87.0, "C55": 83.9, "C66": 108, "C15": 25.2, "C25": -30.2, "C35": -3.5, "C46": -31.2}, "density_g_per_cm3": 5.32, "hydrostatic_bulk_modulus_GPa": 192, "bulk_modulus_bounds_GPa": [192, 192], "shear_modulus_bounds_GPa": [91.8, 102], "universal_anisotropy_index": 0.56, "bulk_over_shear_modulus": 1.98, "young_moduli_along_x_y_z_GPa": [257, 269, 308], "linear_compressibilities_along_x_y_z_per_TPa": [1.77, 1.69, 1.74], "longitudinal_sound_speed_km_per_s": 7.78, "transverse_sound_speed_km_per_s": 4.27, "mean_sound_speed_km_per_s": 4.76, "debye_temperature_K": 654, "minimum_lattice_thermal_conductivity_W_per_m_K": 1.9}, "measured": ["Measured on MgGa2O4 (spinel, Fd-3m): bulk modulus 192 GPa (single crystal, 298 K, calculated from measured stiffnesses).", "Measured on MgGa2O4 (spinel, Fd-3m): bulk modulus 192 GPa (derived from measured elastic constants).", "Measured on MgGa2O4 (spinel, Fd-3m): bulk modulus 192 GPa (single crystal, 298 K, derived from measured elastic stiffnesses).", "Measured on MgGa2O4 (spinel, Fd-3m): density 5.298 g/cm³ (X-ray density)."], "ground_state": {"method": "r²SCAN", "program": "dft", "energy_above_hull_meV_per_atom": 12, "magnetic_order": "none"}, "notes_on_the_results": {"notes": ["The remaining notes are on the crystal's structure and ground state.", "The crystal lies 12 meV per atom above another structure of this formula, one from OQMD in space group P4_122."]}, "run_times": {"this_property": ["r²SCAN relaxation in a fixed cell for the elastic constants, 9 runs (42 atoms, 42 k-points): from 38 s (5 steps) to 1.8 min (4 steps) on 16 vCPUs, summing to 10 min."]}}